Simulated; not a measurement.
{"formula": "C9H17B9FeO2", "space_group": "P-1", "property": "refractive index and optical absorption", "method": {"name": "r²SCAN+rVV10 by independent particles, moved to HSE06's gap, without excitons, local fields, phonons or spin–orbit coupling", "program": "dft"}, "notes": ["The onsets rest on HSE06's gap, which is too narrow in such crystals, and leave out excitons, which lower a real edge and so take back much of that error, or reverse it. In our two tests, that gap lay 0.3 and 0.4 eV above the measured edge of absorption.", "The remaining notes are on the crystal's structure and ground state.", "In a crystal of molecules, the gap in r²SCAN+rVV10 was typically 35 to 45% narrower than by G₀W₀ in our tests."], "caution": "Some of these results are doubtful; see the notes after them.", "structure": {"cell": {"a": 6.743, "b": 9.726, "c": 11.378, "alpha": 85.68, "beta": 77.86, "gamma": 73.46}, "sites": [["Fe", "2i", 0.1372, 0.1741, 0.2512], ["H", "2i", 0.0102, 0.4659, 0.1788], ["H", "2i", 0.1231, 0.6048, 0.5915], ["H", "2i", 0.0951, 0.8389, 0.1793], ["H", "2i", 0.1563, 0.3237, 0.6744], ["H", "2i", 0.1784, 0.3645, 0.9335], ["H", "2i", 0.1806, 0.6228, 0.3108], ["H", "2i", 0.2095, 0.2066, 0.4851], ["H", "2i", 0.2611, 0.0605, 0.8397], ["H", "2i", 0.3149, 0.0579, 0.1644], ["H", "2i", 0.3258, 0.8414, 0.4025], ["H", "2i", 0.4204, 0.3222, 0.1121], ["H", "2i", 0.3886, 0.5357, 0.7282], ["H", "2i", 0.3702, 0.5941, 0.0755], ["H", "2i", 0.4304, 0.6435, 0.4804], ["H", "2i", 0.4669, 0.0536, 0.5866], ["H", "2i", 0.4433, 0.8799, 0.0026], ["H", "2i", 0.462, 0.8406, 0.6986], ["B", "2i", 0.3199, 0.2849, 0.7076], ["B", "2i", 0.3309, 0.3095, 0.8609], ["B", "2i", 0.3467, 0.941, 0.2287], ["B", "2i", 0.3783, 0.1337, 0.8076], ["B", "2i", 0.4189, 0.6627, 0.1407], ["B", "2i", 0.4355, 0.7025, 0.3844], ["B", "2i", 0.4431, 0.4094, 0.7445], ["B", "2i", 0.4602, 0.8326, 0.1003], ["B", "2i", 0.4903, 0.8773, 0.3457], ["C", "2i", -0.0061, 0.189, 0.1365], ["C", "2i", 0.0115, 0.9272, 0.6564], ["C", "2i", 0.035, 0.3562, 0.3568], ["C", "2i", 0.106, 0.394, 0.2352], ["C", "2i", 0.2105, 0.2574, 0.3974], ["C", "2i", 0.2464, 0.8155, 0.2063], ["C", "2i", 0.2984, 0.6812, 0.2875], ["C", "2i", 0.3224, 0.3178, 0.1995], ["C", "2i", 0.3855, 0.2342, 0.3004], ["O", "2i", 0.1046, 0.7995, 0.936], ["O", "2i", 0.1138, 0.991, 0.5958]], "relaxed_in": "r²SCAN+rVV10", "starting_structure": "a measured one from the Crystallography Open Database"}, "values": {"refractive_index_at_long_wavelengths": 1.82, "electronic_permittivity": 3.32, "refractive_index_at_589_nm": 1.86, "refractive_index_at_589_nm_by_polarisation": {"at 49° from a": 1.81, "at 37° from c": 1.84, "at 3° from b": 1.93}, "birefringence_at_long_wavelengths": 0.101, "birefringence_at_589_nm": 0.127, "abbe_number": 29, "onset_of_direct_absorption_at_1_per_μm_eV": 3.92, "onset_above_band_gap_eV": 0.03, "onset_of_direct_absorption_at_10_per_μm_eV": 4.0, "direct_absorption_at_589_nm_per_μm": 0, "efficiency_of_an_ideal_solar_cell_0.5_μm_thick_by_direct_absorption_percent": 0.1}, "ground_state": {"method": "r²SCAN+rVV10", "program": "dft", "energy_above_hull_meV_per_atom": 280, "magnetic_order": "none"}, "notes_on_the_results": {"notes": ["The shift to HSE06's gap, of 1.27 eV, is probably set by d or f levels. It would then be false for the other transitions, and this spectrum far from the real one.", "Every transition is moved up by 1.27 eV, which makes the least direct gap 3.92 eV, as in HSE06. The band gap in HSE06 is 3.89 eV, and without phonons nothing is absorbed between the two.", "The transition across r²SCAN+rVV10's least direct gap, at Γ, is weak: its Kane energy 2|p|²/m is 0.02 eV, as a mean over polarisations. The first transition at that point whose mean Kane energy is 1 eV or more lies 1.27 eV higher. But absorption is strong just above that gap, so the transition across the least direct gap doesn't describe the edge.", "Some polarisation reaches 1 per μm at 3.92 eV, but from 4.56 to 4.98 eV none does, and only at 5.24 eV do they all. The first polarisation lies at 33° from b and the last at 50° from c, 87° apart. In between, the strongest absorption falls back to 0.00 per μm, at 4.67 eV.", "Up to 11 eV, the mean ε₂, smoothed by 0.1 eV, has 5 peaks, of which the lowest in energy and the most prominent are 0.47 at 4.0 eV, 2.4 at 5.3 eV, 3.9 at 6.8 eV and 4.2 at 9.1 eV.", "A weaker band lies below the main absorption, and the onset at 1 per μm may be either's.", "If this gap lies between the filled and the empty d levels of Fe, HSE06 may overstate it, since in pyrite it sets such levels over 1 eV farther apart than GW does (Zhang and Jiang, 2021, Front. Chem. 9, 747972). The onsets would then be too high, and the index too low.", "The remaining notes are on the crystal's structure and ground state.", "Its volume ends 8% smaller than in the measured structure from which it began. The calculation leaves out thermal and zero-point expansion."], "on_the_method": {"known_error": "In our test on pyrite, in which so large a shift was set by d levels, this method put the edge of absorption over 1 eV too high."}}, "run_times": {"this_property": ["HSE06 single point with band energies (76 atoms, 18 k-points, bands at 7 k-points): 78 s on 32 vCPUs (Intel Xeon).", "r²SCAN+rVV10 single point with independent-particle optics (76 atoms, 30 k-points, 293 bands, k·p interpolation between the k-points): 38 s on 16 vCPUs (AMD EPYC).", "r²SCAN+rVV10 single point with independent-particle optics (76 atoms, 30 k-points, 1 k-point for the optics, 114 empty bands): 28 s on 16 vCPUs (AMD EPYC).", "Together these used 59 vCPU-minutes."]}}